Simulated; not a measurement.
{"formula": "La2GeS", "space_group": "I4_1/amd", "property": "Bader charges", "method": {"name": "r²SCAN+rVV10, with Bader's analysis of the density", "program": "our DFT code", "known_error": "In our tests on over 100 crystals, our DFT code's and VASP's mean charges of an element differed by 0.01 e in the median, and by about 0.3 e at most, in perchlorates, where our DFT code's match a calculation with all the electrons."}, "notes": ["A Bader charge is not an oxidation state: in a salt it's usually smaller, and in an alloy it also counts how the atoms share the space.", "Our own script averages the atoms' charges, and gives any maximum of the density on a bond between two like atoms of a non-metal or metalloid to those atoms.", "Electrons between the atoms, as in an electride, count as an atom's unless the density has a maximum there."], "values": {"mean_charges_e": {"La": 1.6, "Ge": -1.75, "S": -1.44}, "mean_basin_volumes_Å3": {"La": 23.4, "Ge": 35.5, "S": 29.9}}, "structure": {"origin_choice": 2, "cell": {"a": 6.062, "c": 12.199}, "sites": [["La", "8e", 0, 0.25, 0.1268], ["Ge", "4a", 0, 0.75, 0.125], ["S", "4b", 0, 0.25, 0.375]], "relaxed_in": "r²SCAN+rVV10", "starting_structure": "a calculated one from the Alexandria database"}, "ground_state": {"method": "r²SCAN+rVV10", "program": "our DFT code", "energy_above_hull_meV_per_atom": 0, "magnetic_order": "none"}, "run_times": {"this_property": ["Our DFT code, r²SCAN+rVV10 single point with Bader charges (8 atoms, 392 k-points): 26 s on 4 vCPUs (AMD EPYC)."]}}